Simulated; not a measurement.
{"material": "amorphous SiO₂/largely crystalline HfO₂ with an oxide layer of 75% Al and 25% Ba", "family": "dipole layers between amorphous silica and largely crystalline hafnia", "design": {"dopant": "Ba", "codopant": "Al", "share": 75}, "added_cations_1e14_per_cm2": {"Al": 5.44, "Ba": 1.81}, "method": "Learned potentials made this structure. NEP89 quenched the two films, and PET-MAD relaxed them, and then, with every mass set to 25 u, melted the middle of the stack at 5000 K, held it at 3200 K for 4.5 ps, cooled it to 1400 K in 9 ps and then to 100 K, and relaxed it. r²SCAN at 500 eV (PAW, Γ point, dipole correction) then relaxed it for up to 12 steps, towards 0.12 eV/Å. Atoms tagged 0 stayed where the potentials put them, and those tagged 2 moved as one body. The undoped stacks' and crystalline oxides' values were calculated beforehand in the DFT code, with the same PAW files. A threshold shift is the vacuum step of a blank, which is the same stack with a layer of HfO₂, less this stack's.", "check_against_measurements": "This method missed its check: for six elements, differences between mean shifts were 0.32 V off, where 0.25 was allowed and predicting no change gives 0.44. That supports a large change's direction, and not its size. The other quantities are unchecked. Measured with Al alone, in other stacks: +40 mV for each 10¹⁴/cm² (Suarez-Segovia et al., IEEE Electron Device Letters), and +0.12 V for 0.56 nm of its oxide (Zheng et al., IEEE Transactions on Electron Devices, 2022). No measured shift was compared for Ba.", "limits": "There is no silicon channel, gate metal or fixed charge, and the layer was put at the interface by hand. The potentials have no explicit long-range electrostatics. PET-MAD's energies favour large dipoles more than r²SCAN's do, so it probably exaggerates differences between layers. The slab's free faces can set its gap. The melt's height is fixed by an assumed volume for each oxide, which the added thickness mostly repeats.", "note": "This is one small glass. Its step scatters from glass to glass by 0.6 to 1.2 V, depending on the layer, so only the mean of many is a prediction. A state's shares are as the DFT code divides it among the atoms, and another division would give other shares.", "zero_of_the_shifts": "The blank only adds HfO₂ to HfO₂, which should shift nothing, yet its vacuum step lies 0.26 ± 0.05 V from that of the stack with no layer, for an unknown cause. So the zero of these shifts is unsure by about that much, and those from the blank were mostly more negative than the measured ones.", "threshold_shift_of_all_cells_V": {"mean": -0.43, "standard_error": 0.08, "cells": 127, "mean_from_the_stack_with_no_layer": -0.165}, "r2SCAN": {"vacuum_step_hafnia_less_silica_eV": 0.129, "slab_gap_eV": 3.85, "highest_filled_state_shares": {"O": 0.95, "Si": 0.0, "Hf": 0.04, "Al": 0.01, "Ba": 0.01}, "lowest_empty_state_shares": {"O": 0.68, "Si": 0.2, "Hf": 0.04, "Al": 0.04, "Ba": 0.04}, "threshold_shift_V": -1.155, "largest_force_left_eV_per_angstrom": 0.051, "dopants": {"Al": {"effective_coordination_number": 4.04, "oxygen_bond_angstrom": 1.792, "share_of_its_oxygens_on_Si": 0.0, "share_of_its_oxygens_on_Hf": 0.9}, "Ba": {"effective_coordination_number": 3.82, "oxygen_bond_angstrom": 2.589, "share_of_its_oxygens_on_Si": 0.0, "share_of_its_oxygens_on_Hf": 0.88}}, "Si_O_Si_bridges": 47, "oxygens_on_one_Si": 2, "O_O_bonds": 0}, "structure_from_the_learned_potentials": {"cell_angstrom": [10.5, 10.5, 29.0], "elements": "O Si O Si O O O O O O Si O Si O O O O Si O Si O O O Si O O Si O O O O Si Si Si O O Si O Si O O O O O O O Si Si Si O Si O Si Si O Si O O O O Si O Si Si O O O O O O Si O O Hf O O O O O O O Hf O O Hf O O Hf Hf Hf Hf O O O O O Hf O O O O O Hf O Hf Hf Hf O Hf O Hf Hf O O O Hf O Hf Hf O O O O Hf O O O O O O Hf O O Hf O O Hf O O Hf Hf O O O Al Al Al O O O O Ba Ba O Al O Al O O O O Al O", "tags": "1000110001011011010110111001100111110001110011100010011110000100000001001121121222111222111222112121122121211221121121122122122221122211211222111111111111111111111", "positions_angstrom": [[0.171, 4.413, 12.567], [8.499, 0.38, 6.568], [6.005, 5.307, 8.16], [9.253, 5.872, 7.103], [6.953, 2.209, 12.242], [6.893, 3.839, 10.18], [2.183, 1.842, 8.349], [8.112, 10.235, 8.011], [0.698, 2.908, 6.428], [6.1, 9.16, 9.672], [9.8, 2.844, 7.276], [8.096, 7.941, 10.532], [0.983, 1.847, 9.417], [5.594, 0.103, 7.542], [1.064, 3.171, 10.361], [9.134, 1.09, 11.48], [1.512, 9.627, 8.017], [6.765, 8.626, 11.081], [10.091, 1.973, 8.612], [9.281, 7.092, 9.914], [4.334, 4.083, 9.918], [7.318, 10.379, 5.556], [6.927, 1.073, 9.832], [4.002, 4.595, 11.434], [7.094, 10.017, 11.948], [7.854, 5.862, 6.271], [1.434, 7.113, 6.254], [0.085, 9.619, 12.507], [2.854, 8.262, 9.984], [1.994, 0.681, 5.988], [9.397, 4.352, 7.642], [0.186, 8.04, 12.021], [0.135, 0.594, 11.8], [1.211, 3.33, 11.951], [9.658, 6.942, 12.718], [3.824, 8.641, 12.501], [5.011, 2.874, 6.353], [5.503, 6.865, 6.053], [4.252, 7.87, 6.061], [0.043, 7.989, 10.396], [1.632, 7.439, 12.295], [0.965, 0.558, 10.406], [9.069, 6.907, 8.366], [4.816, 9.271, 5.345], [9.433, 5.599, 10.54], [3.678, 6.174, 11.469], [6.828, 3.796, 11.817], [2.5, 8.381, 8.409], [2.096, 2.129, 6.744], [8.59, 2.023, 6.546], [3.028, 7.693, 11.497], [5.71, 4.23, 5.772], [5.738, 3.947, 9.036], [9.429, 5.401, 12.147], [8.021, 4.662, 12.502], [7.521, 0.968, 11.339], [8.615, 5.831, 15.55], [1.685, 7.072, 7.873], [0.053, 6.23, 6.135], [9.991, 10.393, 6.262], [1.025, 9.971, 6.487], [5.362, 4.317, 12.3], [6.66, 10.376, 8.724], [6.28, 5.552, 6.559], [3.852, 8.416, 7.528], [5.303, 1.534, 5.471], [3.381, 3.003, 6.319], [5.571, 2.79, 7.898], [1.128, 8.597, 5.659], [0.897, 1.833, 12.647], [5.718, 0.02, 5.918], [2.946, 6.941, 5.568], [9.902, 5.32, 17.921], [6.3, 6.594, 19.419], [6.432, 9.246, 21.835], [5.662, 6.062, 14.989], [1.111, 5.351, 19.93], [6.43, 3.999, 21.837], [0.95, 4.269, 16.1], [8.182, 3.673, 23.648], [8.182, 8.924, 23.648], [4.68, 5.113, 22.13], [3.165, 10.193, 18.25], [1.188, 0.137, 19.947], [9.945, 1.437, 19.522], [9.931, 9.247, 21.832], [1.188, 1.23, 23.595], [8.18, 10.362, 22.122], [1.212, 3.937, 18.189], [2.928, 1.451, 19.412], [8.235, 3.965, 18.384], [9.934, 1.272, 21.641], [4.682, 1.23, 23.594], [2.928, 4.0, 21.837], [6.871, 2.562, 17.628], [2.391, 2.358, 17.671], [4.682, 10.361, 22.123], [8.025, 7.843, 19.282], [1.179, 3.671, 23.655], [4.825, 1.449, 16.017], [2.623, 7.685, 17.55], [6.431, 6.523, 21.645], [2.93, 7.777, 23.227], [4.713, 5.444, 19.996], [2.93, 2.524, 23.222], [5.068, 7.571, 13.742], [9.931, 2.526, 23.223], [1.3, 7.898, 19.88], [1.277, 9.288, 18.413], [1.177, 8.924, 23.649], [1.181, 5.111, 22.13], [9.948, 6.68, 19.52], [4.765, 0.188, 20.079], [2.934, 1.277, 21.635], [8.162, 0.07, 19.975], [2.934, 6.643, 19.526], [4.677, 3.671, 23.651], [4.135, 5.998, 16.555], [7.099, 6.938, 16.123], [9.934, 3.996, 21.836], [8.174, 1.234, 23.592], [0.423, 7.072, 15.535], [1.187, 6.483, 23.599], [1.18, 10.363, 22.122], [10.309, 7.872, 17.958], [2.936, 6.527, 21.643], [2.93, 9.251, 21.84], [9.931, 6.522, 21.645], [8.183, 6.482, 23.6], [8.213, 5.343, 19.989], [6.488, 1.369, 19.498], [6.429, 1.273, 21.636], [4.682, 8.92, 23.648], [6.432, 7.774, 23.227], [9.866, 2.783, 17.982], [8.131, 2.6, 19.876], [9.931, 7.779, 23.224], [4.733, 2.397, 18.938], [6.233, 8.574, 14.856], [6.429, 2.525, 23.22], [8.183, 5.112, 22.128], [4.681, 6.48, 23.604], [6.985, 5.484, 17.753], [2.843, 5.253, 18.035], [10.012, 8.435, 16.336], [5.098, 2.718, 17.185], [10.241, 5.521, 16.097], [1.044, 9.391, 16.173], [2.773, 3.772, 12.204], [8.293, 8.728, 16.555], [4.457, 4.095, 16.343], [6.896, 0.46, 15.455], [2.59, 2.337, 15.199], [6.418, 10.112, 18.183], [8.198, 9.43, 18.483], [5.453, 7.276, 17.434], [1.979, 7.879, 15.898], [1.191, 2.613, 19.814], [6.138, 7.53, 12.038], [3.32, 7.17, 15.024], [4.63, 7.973, 19.637], [4.756, 9.483, 18.746], [9.817, 10.349, 18.156]]}, "structure_after_r2SCAN": {"cell_angstrom": [10.5, 10.5, 29.0], "elements": "O Si O Si O O O O O O Si O Si O O O O Si O Si O O O Si O O Si O O O O Si Si Si O O Si O Si O O O O O O O Si Si Si O Si O Si Si O Si O O O O Si O Si Si O O O O O O Si O O Hf O O O O O O O Hf O O Hf O O Hf Hf Hf Hf O O O O O Hf O O O O O Hf O Hf Hf Hf O Hf O Hf Hf O O O Hf O Hf Hf O O O O Hf O O O O O O Hf O O Hf O O Hf O O Hf Hf O O O Al Al Al O O O O Ba Ba O Al O Al O O O O Al O", "tags": "1000110001011011010110111001100111110001110011100010011110000100000001001121121222111222111222112121122121211221121121122122122221122211211222111111111111111111111", "positions_angstrom": [[0.213, 4.478, 12.496], [8.499, 0.38, 6.568], [6.005, 5.307, 8.16], [9.253, 5.872, 7.103], [6.894, 2.214, 12.216], [6.894, 3.836, 10.17], [2.183, 1.842, 8.349], [8.112, 10.235, 8.011], [0.698, 2.908, 6.428], [6.17, 9.092, 9.595], [9.8, 2.844, 7.276], [8.458, 8.384, 10.417], [0.982, 1.863, 9.415], [5.594, 0.103, 7.542], [1.067, 3.184, 10.348], [9.084, 1.112, 11.47], [1.512, 9.627, 8.017], [6.956, 8.627, 10.952], [10.091, 1.973, 8.612], [9.38, 7.171, 9.904], [4.324, 4.048, 9.883], [7.318, 10.379, 5.556], [6.875, 1.069, 9.826], [3.981, 4.58, 11.386], [7.053, 9.999, 11.913], [7.854, 5.862, 6.271], [1.434, 7.113, 6.254], [0.039, 9.638, 12.44], [2.928, 8.318, 9.964], [1.994, 0.681, 5.988], [9.397, 4.352, 7.642], [0.338, 8.063, 12.008], [0.092, 0.618, 11.764], [1.212, 3.339, 11.946], [9.802, 6.992, 12.721], [4.302, 8.508, 12.312], [5.011, 2.874, 6.353], [5.503, 6.865, 6.053], [4.252, 7.87, 6.061], [0.303, 7.792, 10.393], [1.86, 7.776, 12.396], [0.94, 0.564, 10.383], [9.069, 6.907, 8.366], [4.816, 9.271, 5.345], [9.261, 5.716, 10.601], [3.597, 6.136, 11.354], [6.831, 3.811, 11.809], [2.5, 8.381, 8.409], [2.096, 2.129, 6.744], [8.59, 2.023, 6.546], [3.205, 7.735, 11.464], [5.71, 4.23, 5.772], [5.738, 3.947, 9.036], [9.424, 5.45, 12.201], [8.046, 4.622, 12.508], [7.468, 0.97, 11.332], [9.23, 5.41, 15.051], [1.685, 7.072, 7.873], [0.053, 6.23, 6.135], [9.991, 10.393, 6.262], [1.025, 9.971, 6.487], [5.36, 4.382, 12.248], [6.66, 10.376, 8.724], [6.28, 5.552, 6.559], [3.852, 8.416, 7.528], [5.303, 1.534, 5.471], [3.381, 3.003, 6.319], [5.571, 2.79, 7.898], [1.128, 8.597, 5.659], [0.85, 1.848, 12.613], [5.718, 0.02, 5.918], [2.946, 6.941, 5.568], [10.566, 5.023, 17.48], [6.962, 6.3, 19.01], [7.112, 8.98, 21.425], [6.275, 5.738, 14.574], [1.773, 5.076, 19.503], [7.109, 3.733, 21.426], [1.618, 3.963, 15.664], [8.862, 3.407, 23.237], [8.861, 8.659, 23.238], [5.359, 4.848, 21.72], [3.83, 9.888, 17.85], [1.846, -0.137, 19.517], [10.614, 1.14, 19.111], [10.61, 8.981, 21.421], [1.868, 0.965, 23.185], [8.86, 10.096, 21.712], [1.874, 3.642, 17.779], [3.588, 1.168, 19.008], [8.917, 3.654, 17.976], [10.613, 1.007, 21.23], [5.362, 0.965, 23.184], [3.608, 3.734, 21.427], [7.536, 2.271, 17.218], [3.043, 2.05, 17.261], [5.362, 10.095, 21.712], [8.671, 7.553, 18.9], [1.858, 3.405, 23.245], [5.47, 1.086, 15.672], [3.243, 7.348, 17.117], [7.111, 6.258, 21.235], [3.61, 7.511, 22.816], [5.391, 5.16, 19.588], [3.61, 2.258, 22.812], [5.57, 7.272, 13.45], [10.611, 2.261, 22.813], [2.008, 7.629, 19.481], [1.946, 8.987, 18.013], [1.856, 8.658, 23.239], [1.86, 4.846, 21.719], [10.604, 6.367, 19.117], [5.44, -0.077, 19.667], [3.613, 1.011, 21.224], [8.826, -0.213, 19.567], [3.611, 6.352, 19.118], [5.356, 3.405, 23.24], [4.717, 5.623, 16.134], [7.726, 6.55, 15.713], [10.614, 3.73, 21.426], [8.853, 0.968, 23.182], [0.998, 6.757, 15.175], [1.867, 6.218, 23.188], [1.859, 10.097, 21.711], [10.952, 7.592, 17.594], [3.615, 6.261, 21.232], [3.609, 8.986, 21.43], [10.61, 6.257, 21.235], [8.862, 6.217, 23.19], [8.907, 5.046, 19.575], [7.161, 1.098, 19.099], [7.109, 1.008, 21.226], [5.362, 8.655, 23.238], [7.111, 7.509, 22.817], [10.54, 2.48, 17.569], [8.806, 2.311, 19.473], [10.611, 7.513, 22.814], [5.394, 2.118, 18.527], [6.772, 8.253, 14.522], [7.108, 2.26, 22.81], [8.862, 4.847, 21.717], [5.361, 6.214, 23.194], [7.724, 5.199, 17.338], [3.535, 4.91, 17.663], [10.632, 8.136, 15.977], [5.761, 2.397, 16.78], [10.861, 5.171, 15.655], [1.666, 9.077, 15.766], [2.797, 3.72, 12.166], [8.909, 8.344, 16.149], [5.1, 3.737, 15.897], [7.544, 0.099, 15.105], [3.248, 1.921, 14.819], [7.086, 9.81, 17.779], [8.844, 9.132, 18.108], [6.063, 6.83, 17.014], [2.56, 7.55, 15.485], [1.859, 2.344, 19.409], [6.549, 7.277, 11.678], [3.859, 6.787, 14.601], [5.319, 7.696, 19.197], [5.422, 9.224, 18.355], [10.442, 10.051, 17.731]]}, "run_times": ["melt and quench of 2 cells with the learned potential PET-MAD, 64 runs (163 atoms): 2,420 to 5,878 s each on 4 vCPUs (AMD EPYC, Intel Xeon).", "r²SCAN relaxation, 127 runs (163 atoms): 106 to 1,000 s each on 16 vCPUs (AMD EPYC, Intel Xeon).", "HSE06 single point, 4 runs (163 atoms): 404 to 1,352 s each on 16 vCPUs (AMD EPYC, Intel Xeon)."]}